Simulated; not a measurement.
{"material": "Ba(110) on NbB(111) (CrB structure)", "family": "metal films on borides", "design": {"metal": "Ba(110)", "substrate": "NbB(111)"}, "interface": "Ba(110) on NbB(111) (CrB structure)", "metal_structure": "bcc", "model": "A clean film on a clean face, at 0 K. It is strained to a common cell with at least six of its atoms to a layer, and never to a smaller one or a multiple of that, even where the two lattices match, so it usually meets the face at many different sites. The work of adhesion is the work to part them, or twice the metal's surface energy if that is less. The contact angle follows from it by the Young–Dupré equation.", "method": "r²SCAN+rVV10 with PAW at 450 eV, in the DFT code. The learned potential PET-MAD searched for the face's reconstruction and the film's placing, and DFT relaxed the lowest that it found, with the ceramic's lower half held and the film's outer layers rigid. There is no dipole correction. Each material's crystal and surface energy, and an insulator's band edges, were calculated once beforehand, and aren't among this design's timed runs.", "check_against_measurements": {"summary": "The work of adhesion was compared with published wetting, mostly read at second hand (Samsonov 1973, Passerone 2006 and 2007, and others). Nearly all is of liquid drops, whose works were divided by 0.78, the median ratio of the liquids' measured tensions to the calculated surface energies. On 18 pairs, changes were 1.21 J/m² off, against 1.36 for predicting none. All 18 were calculated to wet fully, though 13 were measured at over 90°, perhaps on oxidised faces. Each value is then twice the metal's surface energy, whatever the substrate. With one disputed pair, Cu on TiB₂, the method is no better than predicting no change. The height is unchecked. Those pairs are all on TiB₂, ZrB₂ and HfB₂, so the other borides are unchecked, as are films of Sb, Bi and compounds.", "properties": {"work of adhesion": {"bar": "missed, with an error in a change of 1.21 J/m² where at most 0.45 was allowed, and 55% of signs right where 80% were needed", "least_change_taken_as_resolved": "1.3 J/m²"}}}, "caution": "Some of these results are doubtful; see the notes after them.", "work_of_adhesion_J_per_m2": 0.8, "work_to_part_J_per_m2": 1.85, "work_to_part_before_sides_relax_J_per_m2": 2.03, "work_to_part_by_PET_MAD_J_per_m2": 1.71, "given_back_as_sides_relax_J_per_m2": {"film": 0.16, "ceramic": 0.02}, "contact_angle_degrees": 0, "metal_surface_energy_J_per_m2": 0.4, "ceramic_surface_energy_mean_of_both_faces_J_per_m2": 3.44, "first_layer_above_highest_ceramic_atom_angstrom": 2.49, "first_layer_to_nearest_ceramic_atom": {"Ba–B": {"least_angstrom": 2.77, "mean_angstrom": 2.93, "film_atoms": 7, "film_atoms_near_the_least": 6, "near_means_within_angstrom": 0.35}, "Ba–Nb": {"least_angstrom": 3.06, "mean_angstrom": 3.47, "film_atoms": 7, "film_atoms_near_the_least": 2, "near_means_within_angstrom": 0.35}}, "in_the_top_angstrom_of_a_cell_of_the_bare_face": "2 B and 2 Nb", "area_angstrom2": 123.6, "film_principal_strains": [0.0533, -0.0552], "angle_as_laid_between_film_shortest_in_plane_bond_and_face_shortest_repeat_degrees": 0.0, "k_mesh": [6, 1, 1], "crystals": ["NbB is indexed in Cmcm, with a = 3.293 Å, b = 8.729 Å, c = 3.163 Å, as DFT relaxed it. It started from the Crystallography Open Database's entry 1511254, which PET-MAD relaxed first."], "structure_relaxed_by_PET_MAD": {"cell_angstrom": [[1.162, 4.416, 0.0], [-25.665, 8.831, 0.0], [0.0, 0.0, 31.802]], "elements": ["B", "B", "B", "B", "B", "B", "Nb", "Nb", "Nb", "Nb", "Nb", "Nb", "Nb", "Nb", "Nb", "Nb", "Nb", "Nb", "B", "B", "B", "B", "B", "B", "B", "B", "B", "B", "B", "B", "Nb", "Nb", "Nb", "Nb", "Nb", "Nb", "Nb", "Nb", "Nb", "Nb", "Nb", "Nb", "B", "B", "B", "B", "B", "B", "B", "B", "B", "B", "B", "B", "Nb", "Nb", "Nb", "Nb", "Nb", "Nb", "Nb", "Nb", "Nb", "Nb", "Nb", "Nb", "B", "B", "B", "B", "B", "B", "B", "B", "B", "B", "B", "B", "Nb", "Nb", "Nb", "Nb", "Nb", "Nb", "Nb", "Nb", "Nb", "Nb", "Nb", "Nb", "B", "B", "B", "B", "B", "B", "Ba", "Ba", "Ba", "Ba", "Ba", "Ba", "Ba", "Ba", "Ba", "Ba", "Ba", "Ba", "Ba", "Ba", "Ba", "Ba", "Ba", "Ba", "Ba", "Ba", "Ba", "Ba", "Ba", "Ba", "Ba", "Ba", "Ba", "Ba"], "positions_angstrom": [[-3.428, 3.938, 5.5], [-8.093, 3.938, 5.5], [-11.595, 8.353, 5.5], [-16.26, 8.353, 5.5], [-20.925, 8.353, 5.5], [-24.428, 12.769, 5.5], [0.008, 1.892, 5.596], [-4.657, 1.892, 5.596], [-8.16, 6.308, 5.596], [-12.825, 6.308, 5.596], [-17.49, 6.308, 5.596], [-20.993, 10.724, 5.596], [-1.134, 4.568, 6.088], [-5.799, 4.568, 6.088], [-10.464, 4.568, 6.088], [-13.966, 8.984, 6.088], [-18.632, 8.984, 6.088], [-23.296, 8.984, 6.088], [-2.438, 2.542, 6.096], [-7.103, 2.542, 6.096], [-10.606, 6.957, 6.096], [-15.271, 6.957, 6.096], [-19.936, 6.957, 6.096], [-23.438, 11.373, 6.096], [-3.408, 1.652, 7.583], [-6.91, 6.068, 7.583], [-11.575, 6.068, 7.583], [-16.24, 6.068, 7.583], [-19.743, 10.483, 7.583], [-24.408, 10.483, 7.583], [-3.527, 4.048, 7.799], [-8.192, 4.048, 7.799], [-11.695, 8.464, 7.799], [-16.36, 8.464, 7.799], [-21.025, 8.464, 7.799], [-24.528, 12.88, 7.799], [-1.152, 2.288, 8.24], [-5.818, 2.288, 8.24], [-9.32, 6.704, 8.24], [-13.985, 6.704, 8.24], [-18.65, 6.704, 8.24], [-22.153, 11.119, 8.24], [-1.281, 4.683, 8.431], [-5.946, 4.683, 8.431], [-10.611, 4.683, 8.431], [-14.114, 9.098, 8.431], [-18.779, 9.098, 8.431], [-23.444, 9.098, 8.431], [-2.224, 3.781, 9.837], [-6.896, 3.779, 9.849], [-10.392, 8.198, 9.839], [-15.062, 8.198, 9.832], [-19.729, 8.202, 9.833], [-23.226, 12.615, 9.836], [-3.518, 1.762, 10.035], [-7.028, 6.177, 10.047], [-11.686, 6.183, 10.033], [-16.358, 6.182, 10.036], [-19.86, 10.601, 10.034], [-24.52, 10.597, 10.037], [0.03, 4.415, 10.424], [-4.635, 4.409, 10.419], [-9.305, 4.42, 10.471], [-12.81, 8.834, 10.44], [-17.478, 8.838, 10.444], [-22.138, 8.835, 10.428], [-1.267, 2.39, 10.654], [-5.938, 2.387, 10.654], [-9.435, 6.81, 10.677], [-14.104, 6.805, 10.648], [-18.777, 6.814, 10.66], [-22.27, 11.226, 10.655], [-2.187, 1.482, 12.142], [-5.687, 5.889, 12.154], [-10.377, 5.928, 12.152], [-15.057, 5.883, 12.164], [-18.544, 10.333, 12.148], [-23.204, 10.316, 12.164], [-2.341, 3.87, 12.21], [-7.004, 3.86, 12.229], [-10.512, 8.306, 12.205], [-15.195, 8.279, 12.189], [-19.85, 8.309, 12.201], [-23.346, 12.706, 12.206], [0.032, 2.139, 12.604], [-4.62, 2.128, 12.599], [-8.135, 6.532, 12.662], [-12.847, 6.561, 12.591], [-17.483, 6.56, 12.592], [-20.986, 10.981, 12.603], [-0.015, 4.506, 12.71], [-4.688, 4.494, 12.686], [-9.398, 4.544, 12.83], [-12.861, 8.927, 12.768], [-17.542, 8.948, 12.785], [-22.189, 8.935, 12.73], [-7.402, 8.291, 15.637], [-9.95, 10.79, 15.163], [-14.207, 9.686, 15.221], [-18.523, 10.426, 15.158], [-21.888, 14.286, 15.254], [-26.429, 14.263, 15.212], [-30.558, 14.046, 15.314], [-6.388, 5.311, 19.36], [-9.664, 7.79, 19.184], [-12.786, 10.538, 19.193], [-16.292, 12.652, 19.033], [-20.762, 10.996, 19.181], [-24.211, 13.331, 19.188], [-27.56, 16.064, 19.141], [-7.388, 8.742, 22.76], [-10.722, 11.265, 22.76], [-15.219, 9.373, 22.76], [-18.553, 11.896, 22.76], [-21.887, 14.419, 22.76], [-26.384, 12.527, 22.76], [-29.718, 15.05, 22.76], [-6.302, 5.273, 26.302], [-9.636, 7.796, 26.302], [-12.97, 10.319, 26.302], [-16.305, 12.842, 26.302], [-20.801, 10.95, 26.302], [-24.136, 13.473, 26.302], [-27.47, 15.996, 26.302]]}, "structure_relaxed_by_DFT": {"cell_angstrom": [[1.162, 4.416, 0.0], [-25.665, 8.831, 0.0], [0.0, 0.0, 31.802]], "elements": ["B", "B", "B", "B", "B", "B", "Nb", "Nb", "Nb", "Nb", "Nb", "Nb", "Nb", "Nb", "Nb", "Nb", "Nb", "Nb", "B", "B", "B", "B", "B", "B", "B", "B", "B", "B", "B", "B", "Nb", "Nb", "Nb", "Nb", "Nb", "Nb", "Nb", "Nb", "Nb", "Nb", "Nb", "Nb", "B", "B", "B", "B", "B", "B", "B", "B", "B", "B", "B", "B", "Nb", "Nb", "Nb", "Nb", "Nb", "Nb", "Nb", "Nb", "Nb", "Nb", "Nb", "Nb", "B", "B", "B", "B", "B", "B", "B", "B", "B", "B", "B", "B", "Nb", "Nb", "Nb", "Nb", "Nb", "Nb", "Nb", "Nb", "Nb", "Nb", "Nb", "Nb", "B", "B", "B", "B", "B", "B", "Ba", "Ba", "Ba", "Ba", "Ba", "Ba", "Ba", "Ba", "Ba", "Ba", "Ba", "Ba", "Ba", "Ba", "Ba", "Ba", "Ba", "Ba", "Ba", "Ba", "Ba", "Ba", "Ba", "Ba", "Ba", "Ba", "Ba", "Ba"], "positions_angstrom": [[-3.428, 3.938, 5.5], [-8.093, 3.938, 5.5], [-11.595, 8.353, 5.5], [-16.26, 8.353, 5.5], [-20.925, 8.353, 5.5], [-24.428, 12.769, 5.5], [0.008, 1.892, 5.596], [-4.657, 1.892, 5.596], [-8.16, 6.308, 5.596], [-12.825, 6.308, 5.596], [-17.49, 6.308, 5.596], [-20.993, 10.724, 5.596], [-1.134, 4.568, 6.088], [-5.799, 4.568, 6.088], [-10.464, 4.568, 6.088], [-13.966, 8.984, 6.088], [-18.632, 8.984, 6.088], [-23.296, 8.984, 6.088], [-2.438, 2.542, 6.096], [-7.103, 2.542, 6.096], [-10.606, 6.957, 6.096], [-15.271, 6.957, 6.096], [-19.936, 6.957, 6.096], [-23.438, 11.373, 6.096], [-3.408, 1.652, 7.583], [-6.91, 6.068, 7.583], [-11.575, 6.068, 7.583], [-16.24, 6.068, 7.583], [-19.743, 10.483, 7.583], [-24.408, 10.483, 7.583], [-3.527, 4.048, 7.799], [-8.192, 4.048, 7.799], [-11.695, 8.464, 7.799], [-16.36, 8.464, 7.799], [-21.025, 8.464, 7.799], [-24.528, 12.88, 7.799], [-1.152, 2.288, 8.24], [-5.818, 2.288, 8.24], [-9.32, 6.704, 8.24], [-13.985, 6.704, 8.24], [-18.65, 6.704, 8.24], [-22.153, 11.119, 8.24], [-1.281, 4.683, 8.431], [-5.946, 4.683, 8.431], [-10.611, 4.683, 8.431], [-14.114, 9.098, 8.431], [-18.779, 9.098, 8.431], [-23.444, 9.098, 8.431], [-2.225, 3.787, 9.818], [-6.895, 3.787, 9.831], [-10.401, 8.206, 9.824], [-15.07, 8.199, 9.81], [-19.729, 8.202, 9.812], [-23.227, 12.618, 9.814], [-3.517, 1.769, 10.021], [-7.029, 6.186, 10.033], [-11.699, 6.189, 10.022], [-16.366, 6.183, 10.02], [-19.862, 10.603, 10.02], [-24.521, 10.601, 10.021], [0.022, 4.432, 10.421], [-4.64, 4.433, 10.42], [-9.316, 4.438, 10.461], [-12.83, 8.847, 10.432], [-17.489, 8.848, 10.429], [-22.146, 8.849, 10.426], [-1.261, 2.406, 10.646], [-5.932, 2.41, 10.651], [-9.445, 6.826, 10.665], [-14.11, 6.818, 10.628], [-18.768, 6.822, 10.644], [-22.262, 11.238, 10.642], [-2.219, 1.495, 12.144], [-5.721, 5.914, 12.163], [-10.409, 5.943, 12.15], [-15.104, 5.89, 12.165], [-18.584, 10.328, 12.147], [-23.237, 10.326, 12.156], [-2.348, 3.888, 12.176], [-7.019, 3.89, 12.195], [-10.531, 8.325, 12.179], [-15.207, 8.289, 12.153], [-19.863, 8.303, 12.16], [-23.353, 12.718, 12.164], [0.014, 2.164, 12.625], [-4.638, 2.166, 12.632], [-8.152, 6.564, 12.659], [-12.878, 6.572, 12.592], [-17.517, 6.582, 12.627], [-21.005, 10.999, 12.628], [-0.027, 4.524, 12.702], [-4.701, 4.516, 12.678], [-9.412, 4.559, 12.797], [-12.889, 8.936, 12.755], [-17.545, 8.953, 12.73], [-22.202, 8.947, 12.72], [-7.455, 8.304, 15.659], [-10.034, 10.881, 15.14], [-14.314, 9.766, 15.202], [-18.763, 9.889, 15.194], [-22.138, 14.214, 15.246], [-26.613, 14.17, 15.24], [-30.682, 14.045, 15.343], [-6.389, 5.288, 19.297], [-9.675, 7.716, 19.185], [-12.819, 10.352, 19.152], [-16.278, 12.646, 19.068], [-20.808, 10.972, 19.125], [-24.265, 13.369, 19.136], [-27.602, 16.053, 19.108], [-7.41, 8.72, 22.73], [-10.745, 11.244, 22.73], [-15.241, 9.351, 22.73], [-18.576, 11.874, 22.73], [-21.91, 14.398, 22.73], [-26.407, 12.505, 22.73], [-29.741, 15.028, 22.73], [-6.324, 5.251, 26.272], [-9.659, 7.774, 26.272], [-12.993, 10.297, 26.272], [-16.327, 12.82, 26.272], [-20.824, 10.928, 26.272], [-24.158, 13.451, 26.272], [-27.493, 15.974, 26.272]]}, "work_of_adhesion_is_capped": "The calculated work to part is larger than the metal's own work of cohesion, so the work of adhesion is the latter. The work to part is the interface's, and a margin of under about 0.1 J/m² doesn't settle which would break first.", "notes_on_the_results": {"warnings": ["The first layer's atoms have moved sideways against one another by 1.2 Å in rms, so that layer has turned or rearranged under the rest of the film, and the results are for that structure. In PET-MAD this placing takes 1.71 J/m² to part, against a median of 1.70 for all 16."]}, "run_times": ["search of a film's placings with PET-MAD (124 atoms): 82 s on 16 vCPUs (Intel Xeon).", "r²SCAN+rVV10 relaxation of a slab, 5 runs (28 to 124 atoms): 38 to 380 s each on 16 vCPUs (AMD EPYC, Intel Xeon)."]}